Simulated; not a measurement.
{"formula": "AlSb", "space_group": "F-43m", "property": "sound speeds, the Debye temperature, and rough estimates of the thermal conductivity", "method": {"name": "Christoffel's equation for sound, starting from the crystal as relaxed in vdW-DF2", "program": "VASP 6.6.1", "run_in": "vdW-DF2", "by_quantity": ["Debye temperature, longitudinal speed of sound, transverse speed of sound: vdW-DF2, from the elastic constants"], "in_general": "The elastic constants, from strained cells in the ground state's own method, give the speeds and the Debye temperature. Cahill's model gives the conductivity of a glass, and Slack's formula a rough one for the crystal, with no scattering calculated and the anharmonicity guessed from Poisson's ratio. In our test on 51 measured crystals, with r²SCAN's elastic constants, Slack's was typically off by a factor of 2.6, either way. The ground state's own program gives the stresses. Our own scripts fit the elastic constants to them, and apply the published formulas."}, "values": {"longitudinal_sound_speed_of_a_polycrystal_in_km/s": 4.48, "shear_sound_speed_of_a_polycrystal_in_km/s": 2.67, "Debye_mean_of_the_sound_speeds_in_km/s": 2.93, "highest_sound_speed_in_any_direction_in_km/s": 4.75, "lowest_sound_speed_in_any_direction_in_km/s": 2.25, "acoustic_impedance_of_a_polycrystal_in_MRayl": 17.3, "Debye_temperature_from_the_elastic_constants_in_K": 275, "least_lattice_thermal_conductivity_at_300_K_by_Cahill's_model_in_W/(m_K)": 0.51, "lattice_thermal_conductivity_at_300_K_by_Slack's_formula_in_W/(m_K)": 17.3}, "structure": {"cell": {"a": 6.35}, "sites": [["Al", "4a", 0, 0, 0], ["Sb", "4c", 0.25, 0.25, 0.25]], "relaxed_in": "vdW-DF2", "starting_structure": "a measured one from the Crystallography Open Database"}, "notes_on_the_results": {"notes": ["Sound, from the elastic constants by VASP's vdW-DF2: in a polycrystal 4.48 km/s lengthwise and 2.67 in shear, from a bulk modulus of 41.0 GPa, a shear modulus of 27.5 GPa and a density of 3.86 g/cm³. Its acoustic impedance is 17.3 MRayl.", "The three waves' speeds in km/s are 4.17, 2.99 and 2.99 along a. Over all directions they range from 2.25 to 4.75.", "Debye temperature: 275 K, from a mean speed of 2.93 km/s, which is over the single crystal's directions and weights the slowest waves most.", "Cahill's model gives 0.51 W/(m K) at 300 K for the conductivity that its lattice would have as a glass, which is roughly the least that it could have.", "Slack's formula gives 17 W/(m K) at 300 K, for 2 atoms in the primitive cell and a Grüneisen parameter of 1.39, which is only guessed from Poisson's ratio, 0.23. No scattering of phonons was calculated."]}, "run_times": {"this_calculation": ["The learned potential PET-OMat, finite-difference Hessian to precondition DFT's relaxation, 2 runs (2 atoms): 9 s each on 4 vCPUs (AMD EPYC).", "VASP, vdW-DF2 relaxation in a fixed cell for the elastic constants, 2 runs (2 atoms, 9×9×9 k-mesh, 2 steps): 49 to 50 s each on 16 vCPUs (AMD EPYC).", "Together these used 28 vCPU-minutes."]}}